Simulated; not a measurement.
{"formula": "CsCl", "space_group": "Pm-3m", "property": "an insulator's gap by self-consistent GW, with excitons in the screening", "method": {"name": "QSGW with the vertex, starting from the crystal as relaxed in r²SCAN+rVV10", "program": "VASP 6.6.1; our DFT code", "as_run": ["QSGW with the vertex, by VASP on top of our DFT code's G₀W₀, on the structure that r²SCAN+rVV10 relaxed in our DFT code, without spin–orbit coupling or phonons. Starting from HSE06, the levels and orbitals are iterated in both G and the screening, first plainly and then with the attraction between electrons and holes in the screening."], "by_quantity": ["band gap, least direct gap: QSGW with the vertex"], "in_general": "Quasiparticle self-consistent GW, with a vertex that adds the attraction between electrons and holes to its screening, and so removes most of plain QSGW's excess. A like method missed measured gaps by 0.3 eV on average over 101 crystals (Großmann and colleagues, 2025). Spin–orbit coupling and phonons, which both narrow gaps, are left out. Our DFT code calculates the first step and VASP the further cycles. Our own scripts extrapolate the first step in plane waves and k-points, add the cycles' change, corrected for their coarse mesh, and interpolate onto denser bands.", "caveats": ["The vertex's step is from 16 k-points, with 8 filled bands and 78 empty ones. The numerical error is about ±0.19 eV, its largest part from the vertex's bands and cycles."]}, "notes": ["QSGW with the vertex, by VASP on top of our DFT code's G₀W₀, on the structure that r²SCAN+rVV10 relaxed in our DFT code, without spin–orbit coupling or phonons. Starting from HSE06, the levels and orbitals are iterated in both G and the screening, first plainly and then with the attraction between electrons and holes in the screening.", "The attraction between electrons and holes makes the electrons screen more strongly, and that is what narrows the gap."], "structure": {"cell": {"a": 4.085}, "sites": [["Cs", "1a", 0, 0, 0], ["Cl", "1b", 0.5, 0.5, 0.5]], "relaxed_in": "r²SCAN+rVV10", "starting_structure": "a measured one from the Crystallography Open Database"}, "values": {"band_gap_by_QSGW_with_the_vertex_in_eV": 8.56, "least_direct_gap_by_QSGW_with_the_vertex_in_eV": 8.56}, "notes_on_the_results": {"notes": ["Band gap by QSGW with the vertex: 8.56 eV, direct, at Γ.", "Between the two edge states HSE06 gives a gap of 6.73 eV, one step of GW from it gives 8.58, QSGW gives 9.45 and QSGW with the vertex gives 8.56."], "on_the_method": {"uncertainty_of_the_calculation": {"band gap": "0.19 eV"}}}, "run_times": {"this_calculation": ["Our DFT code, G₀W₀@HSE06 quasiparticle energies with their ground state, 2 runs (2 atoms, 163 bands, 100 eV screening cutoff): 17 s (32 k-points) and 3.4 min (128 k-points) on 4 vCPUs (Intel Xeon).", "Our DFT code, G₀W₀@r²SCAN quasiparticle energies with their ground state, 3 runs (2 atoms, 2×2×2 k-mesh): from 7 s (163 bands, 100 eV screening cutoff) to 7.4 min (1,246 bands, 400 eV screening cutoff) on 4 vCPUs (Intel Xeon), summing to 9.0 min.", "Our DFT code, G₀W₀@r²SCAN quasiparticle energies with their ground state (2 atoms, 2×2×2 k-mesh, 2,283 bands, 600 eV screening cutoff): 4.5 min on 16 vCPUs (Intel Xeon).", "Our DFT code, r²SCAN+rVV10 single point with band energies (2 atoms, 128 k-points, bands at 10 k-points): 2 s on 4 vCPUs (Intel Xeon)."]}}